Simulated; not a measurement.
{"formula": "Ba3P2S8", "space_group": "P-3m1", "property": "point defect", "of": {"defect": "S vacancy", "site": ["S", "2d", "1/3", "2/3", 0.0149]}, "method": {"name": "r²SCAN+rVV10 supercell at one k-point, searched from several starting structures in PBEsol, corrected for its size, and set against HSE06's band edges", "program": "VASP 6.6.1, with our DFT code for the band edges and the permittivity, and pydefect 0.10.1 for the correction", "known_error": "Seven anion vacancies' levels were 0.6 eV from measured ones on average; formation energies were 0.5 eV off for Schottky and Frenkel pairs, nearly all in halides, and a like calculation of neutral oxygen vacancies was 0.8 eV off."}, "notes": ["The remaining notes are on the crystal's structure and ground state.", "The gap in r²SCAN+rVV10 is typically 20 to 30% too narrow, by our tests."], "caution": "Some of these results are doubtful; see the notes after them.", "values": {"stable_charges": null, "transition_levels": null, "formation_energy_with_fermi_level_at_valence_band_top_eV": null, "formation_energy_with_fermi_level_in_mid_gap_eV": null}, "structure": {"cell": {"a": 6.623, "c": 8.668}, "sites": [["Ba", "1a", 0, 0, 0], ["Ba", "2d", "1/3", "2/3", 0.3688], ["P", "2d", "1/3", "2/3", 0.7828], ["S", "2d", "1/3", "2/3", 0.0149], ["S", "6i", 0.1689, 0.8311, 0.692]], "relaxed_in": "r²SCAN+rVV10", "starting_structure": "a calculated one from the Materials Project"}, "ground_state": {"method": "r²SCAN+rVV10", "program": "our DFT code", "energy_above_hull_meV_per_atom": 0, "magnetic_order": "none"}, "notes_on_the_results": {"notes": ["By its imaginary polar vibration the perfect crystal would distort at 0 K, and these numbers are for the undistorted form.", "Charges from +2 to 0 were calculated, in a supercell of 52 atoms whose images lie 10.9 Å apart. There, at one mean-value k-point, away from Γ, VASP relaxed six defect structures with PBEsol, and then, with r²SCAN+rVV10, the best at each charge that the defect held. A relaxation stops, often at its first step in the second functional, once it is predicted to gain under 4 meV more in the first or 8 meV in the second, and that gain is counted. One that runs out of steps may have up to 50 meV left. The size correction (after Kumagai and Oba) uses a static permittivity taken as 10 to 54 by axis. In our DFT code's perturbation theory with r²SCAN a polar vibration is imaginary, at 37i cm⁻¹, so the crystal has no static permittivity of its own, and that vibration is taken as real and very soft. Of two sites it is on the one that is lowest at a charge of +2, by 0.19 eV in PBEsol. Its other charges were started only there, and on another site its levels may differ.", "The band edges are HSE06's, by our DFT code, 3.0 eV apart. Aligned by the mean electrostatic potential, HSE06's valence-band top lies 0.42 eV below r²SCAN+rVV10's, and its conduction-band bottom 0.29 eV above r²SCAN+rVV10's, whose gap is 2.28 eV with the supercell's settings. Unless it is said below, a deep level stays put while those edges move, so its depth changes by that edge's shift.", "The defect's levels aren't settled, since the perfect crystal itself gains by the distortion that the defect sets off.", "What follows is what came out all the same, and none of it is settled. Started from the distortion around one of the defect's states, the perfect supercell falls by 0.16 eV in PBEsol, and each state's energy may hold a gain of that kind. As the Fermi level rises through the gap, the defect's charge goes from +2 to +1, then 0. (+2/+1) lies 0.60 eV above the valence-band top and 2.39 eV below the conduction-band bottom. (+1/0) lies 0.96 eV above the valence-band top and 2.03 eV below the conduction-band bottom.", "At a charge of +2, its nearest P (at first 2.01 Å away) moves about 0.5 Å outwards. At a charge of +1, with one unpaired electron and 93% of the atoms' spin on one P and three S, its nearest P (at first 2.01 Å away) moves about 0.1 Å outwards. At a charge of 0, its nearest P (at first 2.01 Å away) moves about 0.35 Å inwards.", "Formation energy, not settled: 0.72 eV with the Fermi level in mid-gap (−0.85 eV at the valence-band top and 0.72 eV at the conduction-band bottom), under the conditions of growth that favour the defect most, with a chemical potential, counted from the element at 0 K, of −0.73 eV for S, in equilibrium with solid BaS from the Materials Project and solid Ba₂P₂S₆ from the Materials Project. Under the conditions that favour it least, it costs 0.73 eV more. Where the energy is below zero, the defect would form until it had moved the Fermi level.", "At a charge of +1 the defect can capture an electron from the conduction-band bottom, which frees 2.03 eV. Its luminescence isn't settled, since its levels aren't, so these numbers are only for information. The atoms then move, by 11.4 amu^½ Å in mass-weighted distance, and give 1.13 eV to phonons, so the emission peaks at 0.90 eV. Of that relaxation, 0.31 eV is the correction for the cell's size, mostly for the ions' polarisation beyond it. The motion and its forces are only those within the cell. By the forces that set off that motion, the phonons' mean energy is 41 meV, and so the Huang–Rhys factor is 28. That makes the band 0.51 eV wide at half its height in the cold, and 0.62 eV at 300 K. The two states' parabolas cross 0.18 eV up, which is the classical barrier to capture without light. Any error in HSE06's gap passes into these energies.", "No run was made at a negative charge, since the search stops where PBEsol shows no level of the defect's own for more electrons, so such a state isn't ruled out.", "Another form of this crystal is 5 meV per atom lower, so this one may be unstable to a distortion that this supercell can't hold."]}, "run_times": {"this_property": ["Our DFT code, r²SCAN single point, 2 runs (13 atoms): 6 s (36 k-points) and 9 s (144 k-points) on 4 vCPUs (AMD EPYC).", "Our DFT code, r²SCAN single point with band energies, 3 runs (13 atoms): from 7 s (36 k-points, bands at 12 k-points) to 13 s (36 k-points, bands at 46 k-points) on 4 vCPUs (AMD EPYC), summing to 30 s.", "Our DFT code, HSE06 single point with band energies (13 atoms, 36 k-points, bands at 2 k-points): 67 s on 16 vCPUs (AMD EPYC).", "Our DFT code, r²SCAN DFPT Γ-point phonons, permittivity and Born charges with their ground state (13 atoms, 48 k-points, further k-points of its own for the field's response): 35 s on 16 vCPUs (AMD EPYC).", "Our DFT code, r²SCAN DFPT Γ-point phonons with their ground state (13 atoms, 240 k-points): 48 s on 16 vCPUs (AMD EPYC).", "pydefect, finite-size charge corrections, 8 runs: 2 to 4 s each on 4 vCPUs, summing to 21 s.", "Its runs, timed or not, include those on the perfect crystal, and any on an element, but not those behind its hull of competing phases."]}}